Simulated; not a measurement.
{"material": "amorphous SiO₂/largely crystalline HfO₂ with an oxide layer of 75% Pa and 25% In", "family": "dipole layers between amorphous silica and largely crystalline hafnia", "design": {"dopant": "In", "codopant": "Pa", "share": 75}, "added_cations_1e14_per_cm2": {"In": 1.81, "Pa": 5.44}, "method": "Learned potentials made this structure. NEP89 quenched the two films, and PET-MAD relaxed them, and then, with every mass set to 25 u, melted the middle of the stack at 5000 K, held it at 3200 K for 4.5 ps, cooled it to 1400 K in 9 ps and then to 100 K, and relaxed it. r²SCAN at 500 eV (PAW, Γ point, dipole correction) then relaxed it for up to 12 steps, towards 0.12 eV/Å. Atoms tagged 0 stayed where the potentials put them, and those tagged 2 moved as one body. The undoped stacks' and crystalline oxides' values were calculated beforehand in the DFT code, with the same PAW files. A threshold shift is the vacuum step of a blank, which is the same stack with a layer of HfO₂, less this stack's.", "check_against_measurements": "This method missed its check: for six elements, differences between mean shifts were 0.32 V off, where 0.25 was allowed and predicting no change gives 0.44. That supports a large change's direction, and not its size. The other quantities are unchecked. No measured shift was compared for In. No measured shift was compared for Pa.", "limits": "There is no silicon channel, gate metal or fixed charge, and the layer was put at the interface by hand. The potentials have no explicit long-range electrostatics. PET-MAD's energies favour large dipoles more than r²SCAN's do, so it probably exaggerates differences between layers. The slab's free faces can set its gap. The melt's height is fixed by an assumed volume for each oxide, which the added thickness mostly repeats.", "note": "This is one small glass. Its step scatters from glass to glass by 0.6 to 1.2 V, depending on the layer, so only the mean of many is a prediction. A state's shares are as the DFT code divides it among the atoms, and another division would give other shares.", "zero_of_the_shifts": "The blank only adds HfO₂ to HfO₂, which should shift nothing, yet its vacuum step lies 0.26 ± 0.05 V from that of the stack with no layer, for an unknown cause. So the zero of these shifts is unsure by about that much, and those from the blank were mostly more negative than the measured ones. This layer's mean shift is negative from the blank and positive from the stack with no layer, so the calculation doesn't show which way it moves a threshold.", "threshold_shift_of_all_cells_V": {"mean": -0.176, "standard_error": 0.06, "cells": 127, "mean_from_the_stack_with_no_layer": 0.085}, "r2SCAN": {"vacuum_step_hafnia_less_silica_eV": -2.503, "slab_gap_eV": 1.981, "highest_filled_state_shares": {"Si": 0.03, "O": 0.94, "Hf": 0.0, "Pa": 0.0, "In": 0.02}, "lowest_empty_state_shares": {"Si": 0.0, "O": 0.09, "Hf": 0.0, "Pa": 0.91, "In": 0.0}, "threshold_shift_V": 0.481, "largest_force_left_eV_per_angstrom": 0.081, "dopants": {"In": {"effective_coordination_number": 4.09, "oxygen_bond_angstrom": 2.059, "share_of_its_oxygens_on_Si": 1.0, "share_of_its_oxygens_on_Hf": 0.0}, "Pa": {"effective_coordination_number": 5.13, "oxygen_bond_angstrom": 2.172, "share_of_its_oxygens_on_Si": 0.38, "share_of_its_oxygens_on_Hf": 0.5}}, "Si_O_Si_bridges": 40, "oxygens_on_one_Si": 16, "O_O_bonds": 0}, "structure_from_the_learned_potentials": {"cell_angstrom": [10.5, 10.5, 30.0], "elements": "Si O Si O Si O Si Si O O O Si O Si O O O Si O O O O Si O Si O O O O Si O O O O O O Si Si Si Si Si O O O O O Si O O O O O O O O O Si O O O Si Si O O O Si O Si O O Si Si O O Hf Hf O O Hf O Hf O O O O Hf Hf O Hf O Hf O O Hf O O O O O Hf O Hf O O O O Hf O O O O Hf O O Hf O O Hf Hf O O Hf O Hf Hf O Hf O O O Hf O O O Hf O O O O O O Hf Hf O Pa O O O O O In O O Pa O O O O O O O O Pa Pa Pa O O In O Pa", "tags": "01010000111111011111110110011001001011101000011110000010000101001101001012122112212112211222111221112121111122121111221112221212122122122212122211111111111111111111111111", "positions_angstrom": [[3.743, 9.258, 7.501], [6.7, 3.042, 18.861], [0.996, 9.025, 6.66], [2.619, 2.047, 12.015], [5.669, 6.847, 7.667], [3.729, 0.395, 7.715], [1.188, 6.043, 6.34], [9.689, 3.949, 6.109], [1.379, 9.995, 15.314], [0.095, 5.794, 12.157], [1.976, 4.086, 13.717], [8.677, 0.222, 9.172], [1.325, 7.79, 10.757], [9.823, 4.509, 11.565], [6.398, 7.084, 9.092], [4.45, 3.188, 13.607], [1.743, 1.345, 20.728], [1.67, 5.579, 14.368], [0.032, 4.355, 10.105], [9.817, 3.08, 12.346], [2.0, 6.821, 13.344], [10.032, 2.2, 14.786], [3.985, 4.706, 6.462], [3.585, 7.754, 18.471], [9.803, 1.715, 13.244], [5.349, 4.508, 5.536], [6.988, 3.467, 7.37], [5.9, 1.458, 12.054], [2.747, 10.158, 13.013], [10.188, 5.199, 8.775], [9.614, 4.097, 7.736], [0.475, 0.797, 12.588], [8.946, 6.193, 9.059], [3.477, 3.138, 6.7], [8.281, 4.907, 11.454], [4.702, 2.614, 8.782], [6.522, 7.146, 14.033], [6.828, 4.79, 12.138], [2.9, 2.785, 13.445], [4.295, 1.884, 7.397], [5.882, 2.403, 13.359], [2.595, 9.152, 6.352], [4.532, 5.652, 7.712], [8.241, 4.316, 5.404], [0.747, 9.041, 8.27], [0.146, 5.793, 14.889], [0.788, 7.271, 12.276], [8.354, 9.116, 8.744], [5.802, 4.288, 11.03], [8.18, 1.117, 6.365], [0.695, 7.567, 5.993], [9.844, 1.242, 8.375], [0.072, 10.287, 6.172], [0.232, 5.026, 5.523], [1.863, 10.327, 10.476], [2.716, 5.594, 5.937], [6.854, 4.629, 6.218], [5.634, 1.477, 6.585], [7.288, 1.22, 8.776], [8.861, 0.333, 10.733], [9.772, 1.103, 6.723], [2.74, 0.009, 14.606], [5.046, 8.304, 7.165], [3.22, 8.6, 8.894], [8.086, 7.842, 11.024], [7.98, 7.556, 9.464], [6.85, 6.189, 6.728], [1.76, 8.905, 9.621], [0.929, 5.877, 7.951], [10.278, 2.436, 5.925], [1.918, 0.551, 11.928], [7.044, 1.832, 7.28], [4.165, 2.978, 19.079], [3.096, 3.085, 22.584], [5.484, 1.332, 19.287], [1.848, 6.577, 24.17], [5.951, 4.832, 24.594], [1.187, 6.569, 18.969], [2.828, 10.033, 20.482], [0.701, 4.828, 24.596], [1.848, 3.08, 24.17], [4.276, 1.368, 20.977], [8.346, 3.079, 22.584], [6.966, 1.336, 20.749], [7.967, 4.697, 16.455], [9.76, 8.327, 23.066], [7.098, 3.08, 24.17], [8.706, 0.512, 13.566], [2.79, 3.112, 20.552], [0.704, 8.328, 24.59], [4.51, 8.332, 23.066], [5.625, 10.081, 22.78], [6.962, 4.827, 20.657], [5.474, 4.701, 19.194], [4.604, 1.664, 17.074], [0.703, 1.33, 24.593], [8.345, 6.583, 22.583], [9.505, 1.313, 20.913], [1.417, 10.064, 18.949], [5.47, 8.582, 19.16], [3.144, 4.833, 24.542], [7.967, 6.592, 20.448], [0.374, 6.576, 22.78], [10.45, 4.63, 17.197], [1.707, 4.833, 20.737], [5.056, 4.494, 16.902], [8.108, 10.117, 20.422], [9.48, 8.306, 20.845], [0.376, 3.08, 22.78], [3.094, 10.079, 22.582], [10.448, 8.226, 17.061], [9.761, 4.828, 23.067], [4.286, 4.869, 20.905], [6.569, 8.768, 13.801], [0.303, 1.274, 19.26], [8.215, 9.112, 15.9], [8.395, 1.333, 24.542], [1.847, 10.078, 24.167], [0.243, 8.378, 19.2], [9.418, 2.998, 18.975], [1.562, 3.082, 18.812], [9.761, 1.33, 23.066], [5.952, 1.33, 24.595], [7.096, 6.581, 24.169], [8.055, 3.07, 20.493], [3.145, 8.33, 24.54], [2.849, 6.57, 20.285], [3.144, 1.332, 24.535], [6.978, 8.375, 20.58], [8.392, 4.831, 24.538], [4.51, 4.831, 23.067], [9.473, 4.837, 20.879], [8.396, 8.33, 24.542], [8.344, 10.081, 22.585], [0.25, 4.806, 19.252], [5.624, 3.08, 22.782], [3.095, 6.58, 22.583], [5.953, 8.333, 24.593], [6.711, 10.219, 18.826], [0.372, 10.079, 22.78], [5.68, 8.465, 17.019], [4.512, 1.33, 23.064], [7.098, 10.08, 24.171], [5.624, 6.582, 22.779], [4.16, 6.787, 16.731], [8.059, 1.104, 16.524], [0.172, 1.442, 17.183], [4.268, 8.285, 20.892], [3.504, 5.329, 18.52], [7.891, 6.758, 14.814], [5.898, 2.415, 10.297], [2.687, 1.7, 14.711], [6.967, 3.621, 13.326], [9.897, 10.259, 16.004], [2.625, 5.556, 15.727], [9.433, 10.135, 18.89], [4.202, 10.236, 19.044], [1.725, 8.288, 20.687], [6.096, 1.402, 14.625], [5.2, 6.798, 14.961], [4.044, 9.864, 15.3], [6.141, 6.578, 18.892], [6.207, 10.086, 15.613], [9.042, 2.983, 16.661], [9.266, 6.468, 16.362], [10.34, 8.38, 12.942], [6.366, 6.215, 12.738], [8.662, 9.386, 12.215], [9.103, 6.511, 18.781], [3.451, 3.25, 16.998]]}, "structure_after_r2SCAN": {"cell_angstrom": [10.5, 10.5, 30.0], "elements": "Si O Si O Si O Si Si O O O Si O Si O O O Si O O O O Si O Si O O O O Si O O O O O O Si Si Si Si Si O O O O O Si O O O O O O O O O Si O O O Si Si O O O Si O Si O O Si Si O O Hf Hf O O Hf O Hf O O O O Hf Hf O Hf O Hf O O Hf O O O O O Hf O Hf O O O O Hf O O O O Hf O O Hf O O Hf Hf O O Hf O Hf Hf O Hf O O O Hf O O O Hf O O O O O O Hf Hf O Pa O O O O O In O O Pa O O O O O O O O Pa Pa Pa O O In O Pa", "tags": "01010000111111011111110110011001001011101000011110000010000101001101001012122112212112211222111221112121111122121111221112221212122122122212122211111111111111111111111111", "positions_angstrom": [[3.743, 9.258, 7.501], [7.281, 2.953, 18.471], [0.996, 9.025, 6.66], [2.932, 2.012, 11.83], [5.669, 6.847, 7.667], [3.729, 0.395, 7.715], [1.188, 6.043, 6.34], [9.689, 3.949, 6.109], [1.79, 9.953, 15.197], [0.157, 5.798, 12.17], [2.166, 4.029, 13.478], [8.692, 0.217, 9.167], [1.35, 7.764, 10.68], [9.913, 4.526, 11.511], [6.398, 7.084, 9.092], [4.656, 3.215, 13.595], [2.275, 1.272, 20.379], [2.058, 5.528, 14.16], [0.151, 4.385, 10.078], [9.874, 3.076, 12.249], [2.275, 6.754, 13.096], [10.142, 2.405, 14.682], [3.985, 4.706, 6.462], [3.995, 7.707, 18.233], [9.985, 1.759, 13.186], [5.349, 4.508, 5.536], [6.988, 3.467, 7.37], [6.08, 1.498, 12.029], [2.946, 10.122, 12.798], [10.188, 5.199, 8.775], [9.614, 4.097, 7.736], [0.755, 0.952, 12.593], [8.946, 6.193, 9.059], [3.477, 3.138, 6.7], [8.384, 4.917, 11.296], [4.702, 2.614, 8.782], [6.96, 7.149, 13.742], [6.928, 4.836, 11.95], [3.141, 2.765, 13.252], [4.295, 1.884, 7.397], [6.121, 2.493, 13.286], [2.595, 9.152, 6.352], [4.532, 5.652, 7.712], [8.241, 4.316, 5.404], [0.747, 9.041, 8.27], [0.616, 5.856, 14.824], [0.932, 7.241, 12.203], [8.345, 9.128, 8.726], [5.874, 4.27, 10.914], [8.18, 1.117, 6.365], [0.695, 7.567, 5.993], [9.844, 1.242, 8.375], [0.072, 10.287, 6.172], [0.232, 5.026, 5.523], [1.854, 10.343, 10.385], [2.716, 5.594, 5.937], [6.854, 4.629, 6.218], [5.634, 1.477, 6.585], [7.288, 1.22, 8.776], [8.922, 0.326, 10.728], [9.772, 1.103, 6.723], [3.066, -0.022, 14.378], [5.046, 8.304, 7.165], [3.22, 8.6, 8.894], [8.195, 7.833, 10.992], [7.995, 7.556, 9.44], [6.85, 6.189, 6.728], [1.765, 8.898, 9.579], [0.929, 5.877, 7.951], [10.278, 2.436, 5.925], [2.094, 0.575, 11.793], [7.044, 1.832, 7.28], [4.71, 2.919, 18.72], [3.651, 3.013, 22.261], [5.998, 1.254, 18.974], [2.402, 6.505, 23.847], [6.505, 4.76, 24.271], [1.684, 6.45, 18.644], [3.306, 9.917, 20.175], [1.255, 4.756, 24.274], [2.402, 3.007, 23.847], [4.826, 1.36, 20.661], [8.9, 3.007, 22.261], [7.498, 1.286, 20.43], [8.27, 4.738, 16.26], [10.314, 8.255, 22.743], [7.652, 3.008, 23.848], [9.02, 0.466, 13.58], [3.345, 3.011, 20.22], [1.258, 8.256, 24.267], [5.064, 8.259, 22.743], [6.179, 10.009, 22.458], [7.505, 4.824, 20.196], [5.991, 4.621, 18.802], [5.096, 1.487, 16.807], [1.257, 1.258, 24.27], [8.899, 6.511, 22.26], [10.032, 1.193, 20.594], [1.906, 9.966, 18.632], [5.937, 8.51, 18.838], [3.698, 4.761, 24.219], [8.613, 6.531, 20.199], [0.928, 6.504, 22.458], [10.677, 4.539, 16.931], [2.246, 4.708, 20.384], [5.495, 4.325, 16.55], [8.616, 10.021, 20.111], [10.016, 8.239, 20.559], [0.93, 3.008, 22.457], [3.649, 10.007, 22.259], [10.902, 8.156, 16.767], [10.315, 4.756, 22.744], [4.846, 4.808, 20.544], [7.045, 8.785, 13.575], [0.804, 1.171, 18.939], [8.625, 8.863, 15.772], [8.949, 1.261, 24.219], [2.401, 10.006, 23.844], [0.747, 8.256, 18.867], [9.948, 2.903, 18.746], [2.109, 2.98, 18.408], [10.315, 1.258, 22.743], [6.507, 1.258, 24.272], [7.651, 6.508, 23.846], [8.566, 3.006, 20.198], [3.699, 8.258, 24.218], [3.356, 6.479, 19.959], [3.699, 1.26, 24.212], [7.5, 8.205, 20.182], [8.946, 4.759, 24.216], [5.064, 4.759, 22.744], [10.026, 4.787, 20.558], [8.95, 8.258, 24.219], [8.899, 10.009, 22.262], [0.783, 4.686, 18.896], [6.178, 3.008, 22.459], [3.65, 6.508, 22.26], [6.508, 8.261, 24.27], [7.203, 10.133, 18.582], [0.926, 10.007, 22.457], [5.946, 8.655, 16.739], [5.067, 1.258, 22.742], [7.653, 10.008, 23.848], [6.178, 6.51, 22.456], [4.651, 6.668, 16.533], [8.383, 0.922, 16.334], [0.434, 1.349, 16.911], [4.789, 8.202, 20.584], [3.986, 5.246, 18.165], [8.375, 6.624, 14.333], [5.963, 2.376, 10.233], [2.958, 1.676, 14.529], [7.114, 3.763, 13.21], [10.249, 10.096, 15.863], [3.146, 5.412, 15.41], [9.918, 10.008, 18.563], [4.698, 10.176, 18.791], [2.22, 8.179, 20.373], [6.497, 1.558, 14.553], [5.779, 6.845, 14.86], [4.506, 9.974, 14.885], [6.404, 6.508, 18.219], [6.606, 10.155, 15.392], [9.221, 2.926, 16.539], [9.569, 6.454, 16.076], [10.574, 8.401, 12.922], [6.463, 6.286, 12.491], [8.831, 9.343, 12.184], [9.605, 6.544, 18.475], [3.934, 3.096, 16.628]]}, "run_times": ["melt and quench of 2 cells with the learned potential PET-MAD, 64 runs (170 atoms): 4,447 to 6,312 s each on 4 vCPUs (AMD EPYC).", "r²SCAN relaxation, 128 runs (170 atoms): 335 to 3,341 s each on 16 vCPUs (AMD EPYC, Intel Xeon).", "HSE06 single point, 4 runs (170 atoms): 583 to 734 s each on 16 vCPUs (AMD EPYC)."]}